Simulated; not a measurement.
{"material": "amorphous SiO₂/largely crystalline HfO₂ with an oxide layer of 50% Li and 50% Sc", "family": "dipole layers between amorphous silica and largely crystalline hafnia", "design": {"dopant": "Sc", "codopant": "Li", "share": 50}, "added_cations_1e14_per_cm2": {"Li": 3.63, "Sc": 3.63}, "method": "Learned potentials made this structure. NEP89 quenched the two films, and PET-MAD relaxed them, and then, with every mass set to 25 u, melted the middle of the stack at 5000 K, held it at 3200 K for 4.5 ps, cooled it to 1400 K in 9 ps and then to 100 K, and relaxed it. r²SCAN at 500 eV (PAW, Γ point, dipole correction) then relaxed it for up to 12 steps, towards 0.12 eV/Å. Atoms tagged 0 stayed where the potentials put them, and those tagged 2 moved as one body. The undoped stacks' and crystalline oxides' values were calculated beforehand in the DFT code, with the same PAW files. A threshold shift is the vacuum step of a blank, which is the same stack with a layer of HfO₂, less this stack's.", "check_against_measurements": "This method missed its check: for six elements, differences between mean shifts were 0.32 V off, where 0.25 was allowed and predicting no change gives 0.44. That supports a large change's direction, and not its size. The other quantities are unchecked. No measured shift was compared for Li. Measured with Sc alone, in other stacks: −0.05 V for a whole film of its oxide, with fixed charge taken out (Adachi et al., ECS Transactions 11(4), 157, 2007).", "limits": "There is no silicon channel, gate metal or fixed charge, and the layer was put at the interface by hand. The potentials have no explicit long-range electrostatics. PET-MAD's energies favour large dipoles more than r²SCAN's do, so it probably exaggerates differences between layers. The slab's free faces can set its gap. The melt's height is fixed by an assumed volume for each oxide, which the added thickness mostly repeats.", "note": "This is one small glass. Its step scatters from glass to glass by 0.6 to 1.2 V, depending on the layer, so only the mean of many is a prediction. A state's shares are as the DFT code divides it among the atoms, and another division would give other shares.", "zero_of_the_shifts": "The blank only adds HfO₂ to HfO₂, which should shift nothing, yet its vacuum step lies 0.26 ± 0.05 V from that of the stack with no layer, for an unknown cause. So the zero of these shifts is unsure by about that much, and those from the blank were mostly more negative than the measured ones.", "threshold_shift_of_all_cells_V": {"mean": -0.654, "standard_error": 0.082, "cells": 128, "mean_from_the_stack_with_no_layer": -0.389}, "r2SCAN": {"vacuum_step_hafnia_less_silica_eV": -1.65, "slab_gap_eV": 3.211, "highest_filled_state_shares": {"Si": 0.05, "O": 0.93, "Hf": 0.0, "Sc": 0.0, "Li": 0.02}, "lowest_empty_state_shares": {"Si": 0.0, "O": 0.39, "Hf": 0.58, "Sc": 0.03, "Li": 0.0}, "threshold_shift_V": -0.655, "largest_force_left_eV_per_angstrom": 0.079, "dopants": {"Li": {"effective_coordination_number": 2.6, "oxygen_bond_angstrom": 1.924, "share_of_its_oxygens_on_Si": 0.7, "share_of_its_oxygens_on_Hf": 0.3}, "Sc": {"effective_coordination_number": 4.72, "oxygen_bond_angstrom": 2.062, "share_of_its_oxygens_on_Si": 0.53, "share_of_its_oxygens_on_Hf": 0.71}}, "Si_O_Si_bridges": 39, "oxygens_on_one_Si": 18, "O_O_bonds": 0}, "structure_from_the_learned_potentials": {"cell_angstrom": [10.5, 10.5, 28.0], "elements": "Si O Si Si Si O O Si O O Si O O O O O Si O Si O O O O Si O Si Si O O O O Si O O O Si Si Si O O O Si Si Si Si O Si O O O O O O Si O O Si O O O O O O O O O Si O O Si O O Hf Hf O O O O Hf O Hf O O O O O O O Hf O O O O Hf Hf O O O Hf Hf O O Hf Hf O O O Hf O O O O O O O Hf Hf O Hf O O O O O O O O Hf O Hf O Hf Hf O O Hf O Hf O Hf O Hf Hf O Sc O O Sc Sc Li O Li O Li O Sc O Li O O", "tags": "0001010000011000011101010110001101000011101101101010110000110100111010112122212111221112112122221221222122112211222122111122111212112112212211111111111111111111", "positions_angstrom": [[4.517, 4.554, 6.149], [3.075, 4.313, 6.842], [4.161, 9.939, 6.166], [9.585, 6.976, 16.399], [8.043, 7.101, 6.232], [4.329, 0.744, 10.167], [4.951, 3.144, 5.492], [3.866, 0.668, 8.647], [1.1, 3.578, 8.509], [8.564, 9.489, 8.598], [5.426, 1.963, 6.509], [10.364, 9.865, 10.752], [1.276, 5.424, 11.636], [9.339, 2.092, 8.237], [1.422, 2.11, 6.402], [8.844, 5.83, 5.635], [1.598, 0.598, 6.982], [2.943, 6.398, 15.582], [3.582, 1.199, 11.554], [0.115, 3.45, 19.16], [9.036, 8.365, 6.294], [5.887, 5.976, 9.601], [6.899, 2.22, 7.075], [9.23, 3.329, 11.948], [2.257, 0.732, 8.461], [6.792, 8.674, 12.224], [9.002, 8.973, 10.13], [7.51, 6.721, 7.729], [4.508, 1.939, 7.863], [8.569, 0.456, 6.34], [1.694, 7.97, 11.447], [2.752, 4.835, 15.231], [5.689, 4.797, 7.256], [5.48, 5.224, 12.084], [2.621, 10.382, 5.947], [6.006, 6.187, 8.028], [9.541, 4.578, 6.351], [8.461, 1.982, 6.856], [6.274, 3.362, 13.868], [5.696, 7.821, 11.408], [0.538, 9.689, 13.183], [9.264, 9.726, 7.13], [5.116, 6.354, 10.971], [5.424, 4.713, 13.626], [1.624, 3.633, 6.956], [4.755, 1.263, 12.671], [1.242, 9.445, 11.71], [5.227, 0.574, 5.694], [9.203, 7.431, 10.292], [0.638, 4.596, 6.091], [3.554, 6.379, 10.69], [5.017, 7.252, 7.307], [8.475, 6.346, 15.333], [7.21, 7.05, 14.574], [9.304, 4.631, 7.984], [4.519, 5.859, 5.158], [5.155, 7.275, 5.681], [0.322, 10.137, 7.175], [8.438, 0.335, 13.852], [7.864, 9.521, 11.254], [6.736, 7.377, 5.297], [1.276, 6.554, 9.198], [4.384, 8.617, 5.259], [4.37, 9.854, 7.806], [6.011, 5.97, 14.509], [9.084, 4.659, 12.773], [1.922, 6.538, 10.616], [8.979, 3.137, 5.834], [7.679, 7.581, 13.094], [10.008, 3.449, 8.869], [2.862, 2.621, 11.546], [0.046, 2.44, 12.457], [3.624, 2.856, 21.322], [1.944, 4.095, 18.493], [8.867, 1.445, 20.837], [3.626, 1.484, 22.796], [1.877, 3.974, 21.02], [8.084, 2.128, 12.007], [0.125, 2.859, 21.317], [6.058, 9.713, 13.23], [5.588, 4.577, 18.739], [5.657, 0.96, 17.976], [5.372, 1.445, 20.836], [3.622, 6.743, 22.767], [1.712, 2.168, 17.471], [1.941, 8.945, 17.097], [3.005, 3.978, 16.603], [1.879, 9.23, 21.008], [5.132, 9.779, 18.802], [7.296, 5.65, 18.598], [7.124, 4.304, 22.841], [8.409, 0.441, 17.427], [3.621, 4.301, 22.842], [0.128, 8.114, 21.288], [5.372, 5.452, 22.406], [8.873, 3.971, 21.025], [9.567, 3.674, 10.377], [3.63, 9.54, 22.826], [8.877, 0.189, 22.414], [1.799, 9.766, 18.909], [5.372, 3.972, 21.03], [0.126, 4.304, 22.835], [7.127, 8.11, 21.292], [1.287, 9.195, 15.14], [0.124, 6.744, 22.76], [5.37, 6.699, 20.814], [5.516, 3.386, 17.121], [8.862, 4.44, 18.626], [5.382, 9.228, 21.011], [1.877, 6.703, 20.81], [4.895, 6.196, 17.87], [1.349, 4.4, 14.532], [7.122, 1.486, 22.798], [0.129, 9.541, 22.826], [0.126, 1.485, 22.787], [8.978, 9.442, 18.773], [3.628, 8.111, 21.29], [7.122, 6.744, 22.769], [3.296, 7.223, 17.355], [0.061, 0.368, 18.788], [8.935, 3.078, 17.054], [0.138, 8.409, 19.236], [8.868, 6.7, 20.811], [7.131, 9.54, 22.831], [3.712, 3.389, 19.152], [3.909, 0.915, 15.694], [0.238, 7.526, 15.397], [1.876, 5.452, 22.399], [6.8, 8.404, 15.394], [7.122, 2.857, 21.323], [3.164, 9.076, 14.528], [6.602, 1.454, 13.39], [8.874, 5.451, 22.401], [9.861, 5.776, 17.429], [7.222, 3.14, 19.138], [5.379, 0.189, 22.415], [1.88, 1.447, 20.835], [10.35, 1.587, 17.234], [8.877, 9.229, 21.009], [1.88, 0.19, 22.412], [4.817, 8.903, 17.006], [4.886, 9.775, 15.135], [3.873, 2.006, 17.281], [3.38, 0.468, 18.668], [1.728, 3.8, 12.574], [8.926, 8.339, 17.056], [6.57, 0.816, 15.398], [9.606, 0.613, 12.394], [7.058, 2.087, 17.219], [9.938, 4.939, 14.409], [2.406, 0.043, 11.658], [9.575, 6.169, 11.685], [3.844, 4.448, 14.027], [6.582, 7.221, 17.838], [7.03, 8.828, 19.124], [8.208, 9.981, 15.613], [0.027, 0.204, 15.786], [10.016, 6.461, 8.917], [3.517, 8.436, 19.215], [2.067, 5.985, 18.254]]}, "structure_after_r2SCAN": {"cell_angstrom": [10.5, 10.5, 28.0], "elements": "Si O Si Si Si O O Si O O Si O O O O O Si O Si O O O O Si O Si Si O O O O Si O O O Si Si Si O O O Si Si Si Si O Si O O O O O O Si O O Si O O O O O O O O O Si O O Si O O Hf Hf O O O O Hf O Hf O O O O O O O Hf O O O O Hf Hf O O O Hf Hf O O Hf Hf O O O Hf O O O O O O O Hf Hf O Hf O O O O O O O O Hf O Hf O Hf Hf O O Hf O Hf O Hf O Hf Hf O Sc O O Sc Sc Li O Li O Li O Sc O Li O O", "tags": "0001010000011000011101010110001101000011101101101010110000110100111010112122212111221112112122221221222122112211222122111122111212112112212211111111111111111111", "positions_angstrom": [[4.517, 4.554, 6.149], [3.075, 4.313, 6.842], [4.161, 9.939, 6.166], [9.292, 7.024, 16.302], [8.043, 7.101, 6.232], [4.262, 0.76, 10.192], [4.951, 3.144, 5.492], [3.866, 0.668, 8.647], [1.1, 3.578, 8.509], [8.564, 9.489, 8.598], [5.426, 1.963, 6.509], [10.227, 9.895, 10.683], [1.133, 5.477, 11.491], [9.339, 2.092, 8.237], [1.422, 2.11, 6.402], [8.844, 5.83, 5.635], [1.598, 0.598, 6.982], [2.682, 6.465, 15.42], [3.401, 1.231, 11.512], [-0.232, 3.469, 18.998], [9.036, 8.365, 6.294], [5.84, 5.978, 9.591], [6.899, 2.22, 7.075], [9.065, 3.34, 11.905], [2.257, 0.732, 8.461], [6.598, 8.709, 12.121], [8.907, 8.96, 10.119], [7.51, 6.721, 7.729], [4.508, 1.939, 7.863], [8.569, 0.456, 6.34], [1.567, 8.011, 11.33], [2.489, 4.901, 15.086], [5.689, 4.797, 7.256], [5.245, 5.272, 12.008], [2.621, 10.382, 5.947], [6.006, 6.187, 8.028], [9.541, 4.578, 6.351], [8.461, 1.982, 6.856], [6.05, 3.407, 13.757], [5.495, 7.878, 11.291], [0.328, 9.693, 13.081], [9.264, 9.726, 7.13], [4.954, 6.393, 10.876], [5.18, 4.746, 13.536], [1.624, 3.633, 6.956], [4.474, 1.278, 12.726], [1.088, 9.47, 11.63], [5.227, 0.574, 5.694], [9.107, 7.423, 10.303], [0.638, 4.596, 6.091], [3.412, 6.42, 10.504], [5.017, 7.252, 7.307], [8.181, 6.394, 15.25], [6.916, 7.087, 14.49], [9.304, 4.631, 7.984], [4.519, 5.859, 5.158], [5.155, 7.275, 5.681], [0.322, 10.137, 7.175], [8.198, 0.364, 13.748], [7.728, 9.521, 11.189], [6.736, 7.377, 5.297], [1.123, 6.616, 9.057], [4.384, 8.617, 5.259], [4.37, 9.854, 7.806], [5.731, 5.996, 14.443], [8.923, 4.696, 12.686], [1.782, 6.593, 10.469], [8.979, 3.137, 5.834], [7.42, 7.606, 13.024], [10.008, 3.449, 8.869], [2.689, 2.656, 11.435], [-0.144, 2.437, 12.45], [3.27, 2.87, 21.149], [1.595, 4.155, 18.336], [8.513, 1.459, 20.663], [3.272, 1.498, 22.623], [1.523, 3.988, 20.846], [7.896, 2.171, 11.915], [-0.229, 2.873, 21.144], [5.855, 9.774, 13.084], [5.247, 4.625, 18.573], [5.321, 1.016, 17.804], [5.019, 1.459, 20.663], [3.268, 6.758, 22.594], [1.373, 2.233, 17.301], [1.636, 8.993, 16.967], [2.681, 4.038, 16.461], [1.525, 9.245, 20.835], [4.796, 9.837, 18.628], [6.958, 5.681, 18.401], [6.771, 4.318, 22.667], [8.079, 0.504, 17.282], [3.267, 4.316, 22.669], [-0.226, 8.128, 21.115], [5.019, 5.466, 22.232], [8.519, 3.985, 20.852], [9.531, 3.667, 10.363], [3.276, 9.554, 22.653], [8.523, 0.203, 22.24], [1.464, 9.823, 18.769], [5.018, 3.986, 20.857], [-0.227, 4.318, 22.662], [6.773, 8.124, 21.119], [0.997, 9.216, 15.032], [-0.23, 6.758, 22.587], [5.016, 6.713, 20.641], [5.172, 3.446, 16.954], [8.514, 4.471, 18.471], [5.028, 9.242, 20.838], [1.523, 6.718, 20.636], [4.577, 6.263, 17.727], [1.098, 4.492, 14.365], [6.768, 1.5, 22.624], [-0.225, 9.556, 22.653], [-0.228, 1.499, 22.614], [8.642, 9.513, 18.629], [3.275, 8.125, 21.116], [6.768, 6.758, 22.595], [2.986, 7.279, 17.201], [-0.257, 0.426, 18.627], [8.592, 3.134, 16.893], [-0.208, 8.467, 19.075], [8.515, 6.714, 20.637], [6.777, 9.555, 22.658], [3.364, 3.445, 18.994], [3.571, 0.964, 15.548], [-0.043, 7.536, 15.292], [1.522, 5.466, 22.225], [6.48, 8.442, 15.29], [6.768, 2.872, 21.15], [2.866, 9.108, 14.385], [6.382, 1.5, 13.276], [8.52, 5.466, 22.228], [9.564, 5.83, 17.342], [6.866, 3.18, 18.978], [5.026, 0.204, 22.242], [1.526, 1.462, 20.661], [10.016, 1.644, 17.077], [8.523, 9.243, 20.836], [1.526, 0.204, 22.239], [4.48, 8.983, 16.834], [4.565, 9.853, 14.955], [3.526, 2.058, 17.124], [3.039, 0.522, 18.513], [1.536, 3.84, 12.449], [8.632, 8.405, 16.917], [6.283, 0.879, 15.25], [9.409, 0.618, 12.322], [6.714, 2.149, 17.025], [9.749, 5.095, 14.286], [2.225, 0.089, 11.595], [9.583, 6.119, 11.581], [3.599, 4.468, 13.919], [6.25, 7.273, 17.633], [6.69, 8.875, 18.952], [7.898, 10.011, 15.49], [-0.261, 0.232, 15.662], [9.856, 6.49, 8.855], [3.184, 8.487, 19.056], [1.752, 6.037, 18.081]]}, "run_times": ["melt and quench of 2 cells with the learned potential PET-MAD, 64 runs (160 atoms): 2,253 to 5,041 s each on 4 vCPUs (AMD EPYC, Intel Xeon).", "r²SCAN relaxation, 128 runs (160 atoms): 98 to 742 s each on 16 vCPUs (AMD EPYC, Intel Xeon).", "HSE06 single point, 4 runs (160 atoms): 437 to 565 s each on 16 vCPUs (AMD EPYC)."]}